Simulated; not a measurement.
{"formula": "CaZn2P2", "space_group": "P-3m1", "property": "Seebeck coefficient against doping and temperature", "of": {"carriers": "electrons"}, "method": {"name": "Boltzmann equation at a constant relaxation time, on r²SCAN's bands with spin–orbit coupling", "program": "The DFT code and BoltzTraP2 26.3.1"}, "notes": ["BoltzTraP2 interpolated the bands from 649 k-points that symmetry leaves distinct, and misses further points near the edges by about 1 meV.", "Each mass is that of one parabolic band with as many electrons and the same conductivity or Seebeck coefficient. Those are of the electrons alone, and count the undoped crystal's own among them.", "The values without an axis are for grains of all orientations side by side.", "While one sign of carrier conducts, the coefficient depends on how the relaxation time changes with energy, and not on its length. The second set of values has scattering in proportion to the density of states, which in doped crystals missed measurements by more, nearly always falling short, and sometimes had the wrong sign.", "The highest power factor is sought among the dopings of 10¹⁷ to 10²¹ per cm³ that give the coefficient the carriers' own sign, and leave the Fermi level within 0.5 eV of the gap.", "Doping only moves the Fermi level in the static crystal's bands, which is crude at 10²¹ per cm³. Phonon drag and polarons are left out, and whether the crystal can be so doped or so heated isn't calculated.", "The remaining notes are on the crystal's structure and ground state.", "The gap in r²SCAN is typically 20 to 30% too narrow, by our tests."], "caution": "Some of these results are doubtful; see the notes after them.", "structure": {"cell": {"a": 4.013, "c": 6.812}, "sites": [["Ca", "1a", 0, 0, 0], ["Zn", "2d", "1/3", "2/3", 0.3668], ["P", "2d", "1/3", "2/3", 0.7367]], "relaxed_in": "r²SCAN", "starting_structure": "a measured one from the Crystallography Open Database"}, "values": {"net_doping_per_cm3": [1e+18, 1e+19, 1e+20, 1e+21], "seebeck_coefficient_microvolt_per_K": {"300 K": [-521, -324, -145, -42], "600 K": [-615, -418, -227, -83], "900 K": [-656, -474, -281, -116]}, "seebeck_coefficient_with_scattering_by_density_of_states_microvolt_per_K": {"300 K": [-468, -273, -104, -15], "600 K": [-559, -362, -174, -41], "900 K": [-584, -414, -222, -68]}, "seebeck_coefficient_by_axis_microvolt_per_K": {"a": {"300 K": [-521, -325, -146, -43], "600 K": [-616, -419, -228, -84], "900 K": [-662, -476, -283, -118]}, "c": {"300 K": [-514, -318, -137, -28], "600 K": [-599, -401, -209, -51], "900 K": [-587, -446, -251, -75]}}, "conductivity_over_relaxation_time_1e18_per_ohm_m_s": {"300 K": [0.082, 0.82, 8.1, 70], "600 K": [0.079, 0.78, 7.7, 69], "900 K": [0.076, 0.74, 7.4, 67]}, "conductivity_over_relaxation_time_by_axis_1e18_per_ohm_m_s": {"a": {"300 K": [0.11, 1.1, 11, 99], "600 K": [0.11, 1.1, 11, 97], "900 K": [0.11, 1.0, 10, 95]}, "c": {"300 K": [0.02, 0.2, 1.9, 13], "600 K": [0.018, 0.17, 1.7, 11], "900 K": [0.016, 0.15, 1.4, 10]}}, "undoped_seebeck_coefficient_microvolt_per_K": {"600 K": -148, "900 K": -114}, "undoped_seebeck_coefficient_with_scattering_by_density_of_states_microvolt_per_K": {"600 K": 266, "900 K": 142}, "undoped_seebeck_coefficient_by_axis_microvolt_per_K": {"a": {"600 K": -260, "900 K": -213}, "c": {"600 K": 493, "900 K": 429}}, "undoped_conductivity_over_relaxation_time_1e18_per_ohm_m_s": {"600 K": 0.00021, "900 K": 0.014}, "undoped_conductivity_over_relaxation_time_by_axis_1e18_per_ohm_m_s": {"a": {"600 K": 0.00027, "900 K": 0.018}, "c": {"600 K": 9.3e-05, "900 K": 0.0067}}, "undoped_carriers_of_each_sign_per_cm3": {"600 K": 1500000000000000.0, "900 K": 1.1e+17}, "fermi_level_above_the_conduction_band_bottom_eV": {"300 K": [-0.09, -0.03, 0.05, 0.26], "600 K": [-0.24, -0.12, 0.01, 0.25], "900 K": [-0.41, -0.23, -0.04, 0.23]}, "conductivity_mass_in_electron_masses": {"300 K": [0.34, 0.34, 0.35, 0.4], "600 K": [0.36, 0.36, 0.36, 0.41], "900 K": [0.38, 0.38, 0.38, 0.42]}, "seebeck_mass_in_electron_masses": {"300 K": [1.2, 1.2, 1.3, 1.4], "600 K": [1.3, 1.3, 1.3, 1.4], "900 K": [1.3, 1.3, 1.3, 1.4]}, "highest_power_factor_over_relaxation_time_1e10_W_per_m_K2_s": {"300 K": 17, "600 K": 50, "900 K": 90}, "doping_at_that_power_factor_per_cm3": {"300 K": 1e+20, "600 K": 4e+20, "900 K": 7e+20}, "seebeck_coefficient_at_that_power_factor_microvolt_per_K": {"300 K": -128, "600 K": -123, "900 K": -134}, "gap_of_these_bands_eV": 1.1}, "ground_state": {"method": "r²SCAN", "program": "dft", "energy_above_hull_meV_per_atom": 0, "magnetic_order": "none"}, "notes_on_the_results": {"notes": ["The undoped crystal's own electrons and holes change the coefficient by 10 μV/K or more up to 10¹⁸ per cm³ at 900 K, and the second set's often at heavier doping and lower temperature too. Those values hang on the gap, and on giving electrons and holes the same relaxation time. r²SCAN usually makes a gap too narrow. HSE06 gives these bands a gap of 1.51 eV.", "The bands have a gap of 1.10 eV, against a gap of 1.12 eV without spin–orbit coupling.", "Within 0.3 eV of their bottom, the conduction bands have minima at M (3 valleys). Valleys with a barrier of under 15 meV between them count as one.", "The undoped values hang on the gap, and the coefficient above all on the assumption that electrons and holes have the same relaxation time. At 600 and 900 K the two sets disagree even in its sign, so the bands alone don't settle it. At 600 K they hold only for a perfect crystal, since a real one's defects can outnumber so few carriers. At 600 K the coefficient can be tens of μV/K off, since the sums count no state over 18 kT from the Fermi level. At 300 K the gap is too wide for the sums to give them."], "on_the_method": {"known_error": "In our only tests with gaps over 1 eV in r²SCAN, on three oxides and TiCoSb, whose gaps reach 2.2 eV, it fell short of all 14 measured coefficients, typically by a third."}}, "run_times": {"this_property": ["r²SCAN+SOC single point with band energies (5 atoms, 144 k-points, bands at 54 k-points): 16 s on 4 vCPUs (AMD EPYC).", "r²SCAN+SOC single point with band energies, 3 runs (5 atoms, 144 k-points): from 12 s (bands at 191 k-points) to 15 s (bands at 254 k-points) on 16 vCPUs (AMD EPYC), summing to 41 s.", "BoltzTraP2, band interpolation and Boltzmann transport (5 atoms, 6 bands, 649 irreducible k-points): 31 s on 4 vCPUs (AMD EPYC).", "BoltzTraP2, band interpolation and search for valleys (5 atoms, 6 bands, 649 irreducible k-points): 30 s on 4 vCPUs (AMD EPYC).", "Together these used 16 vCPU-minutes."]}}